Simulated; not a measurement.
{"formula": "Ti5SnSi2", "space_group": "I4/mcm", "property": "relaxed structure and formation energy", "method": {"name": "r²SCAN", "program": "dft", "known_error": "On alloys and other crystals with few anions or none in our tests, it missed measured formation enthalpies by 0.05 eV per atom and volumes by 1.5% on average. Its competing phases and elements may have used any of our builds. Put on one zero, their energies agreed within 0.13 meV per atom in nine of ten, but about one magnetic run in fifty ended in another state."}, "notes": ["A learned potential took the relaxation's first steps, and DFT finished it. No distortion of lower symmetry was looked for, except any that an order of spins or orbitals brings, so the crystal may be unstable against one.", "The values with spin–orbit coupling rest on a further run, with no atom moved and the spins started along c. All the others leave it out.", "The hull is built from a list of measured and predicted phases of these elements, in the same method. Most of those were relaxed by a learned potential and then loosely by DFT, which in a few left the potential's cell as it was.", "In our tests the cohesive energies of 22 transition metals missed by 0.4 eV per atom on average, and a compound carries its elements' errors in proportion.", "The states at the Fermi level are averaged over about 0.1 eV.", "A label such as Ti1 counts that element's sites, in the structure's order.", "Our list of phases has no other structure of this formula, so none was compared.", "r²SCAN puts grey tin, the reference for Sn, about 0.1 eV per atom too far below white tin, the metal (against the real difference in Mehl et al., arXiv:2010.07168). So a metal's formation energy can be about 0.1 eV too high for each Sn atom, as our fit to measured intermetallics also finds, with a wide scatter. That changes its energy above the hull only where elemental Sn is a competing phase.", "r²SCAN can give a metal moments that are too large, or that the real one lacks, and can choose the wrong order."], "structure": {"cell": {"a": 6.682, "c": 11.927}, "sites": [["Ti", "4c", 0, 0, 0], ["Ti", "16l", 0.1639, 0.6639, 0.1427], ["Sn", "4a", 0, 0, 0.25], ["Si", "8h", 0.3696, 0.8696, 0]], "relaxed_in": "r²SCAN", "before_relaxation": {"source": "a calculated one from the Alexandria database", "space_group": "I4/mcm", "cell": {"a": 6.687, "c": 11.925}, "sites": [["Ti", "4c", 0, 0, 0], ["Ti", "16l", 0.1618, 0.6618, 0.1431], ["Sn", "4a", 0, 0, 0.25], ["Si", "8h", 0.3674, 0.8674, 0]]}}, "values": {"formation_energy_eV_per_atom": -0.645, "energy_above_hull_meV_per_atom": 34, "cohesive_energy_eV_per_atom": 5.15, "band_gap_eV": 0.0, "states_at_fermi_level_per_eV_per_atom": 0.76, "unenhanced_sommerfeld_coefficient_mJ_per_K2_per_mol_of_atoms": 1.78, "density_g_per_cm3": 5.17, "volume_Å3_per_atom": 16.64, "magnetic_order": "antiferromagnetic", "kind_of_order_is_decided_in_this_method": true, "net_moment_μB_per_formula_unit": 0.0, "formation_energy_with_spin_orbit_eV_per_atom": -0.646, "band_gap_with_spin_orbit_eV": 0.0, "states_at_fermi_level_with_spin_orbit_per_eV_per_atom": 0.76, "dimensions_of_bonding": 3, "is_polar": false, "nearest_neighbours_Å": {"Si–Si": 2.46, "Ti–Si": 2.58, "Ti–Sn": 2.81}, "neighbours": {"Ti1": "4 Si at 2.62 Å, 2 Sn at 2.98 Å and 8 Ti at 3.02 Å", "Ti2": "3 Si (1 at 2.58 and 2 at 2.61 Å), 2 Sn at 2.81 Å and 7 Ti at 3.02 to 3.41 Å", "Sn": "10 Ti (8 at 2.81 and 2 at 2.98 Å)", "Si": "1 Si at 2.46 Å and 8 Ti (2 at 2.58, 4 at 2.61 and 2 at 2.62 Å)"}, "shortest_distances_of_other_pairs_Å": {"Sn–Si": 3.97}, "lowest_mixture_of_other_formulas": [{"formula": "Ti5Si3", "space_group": "P6_3/mcm", "share_of_atoms": 0.5, "formation_energy_eV_per_atom": -0.802, "structure_is_from": "the Materials Project"}, {"formula": "Ti5Sn2Si", "space_group": "I4/mcm", "share_of_atoms": 0.5, "formation_energy_eV_per_atom": -0.557, "structure_is_from": "our own calculations"}], "energy_above_that_mixture_meV_per_atom": 34}, "notes_on_the_results": {"notes": ["The formation energy is relative to ω-Ti (lower in r²SCAN than its usual form), grey Sn and diamond Si."]}, "run_times": {"relaxation_and_ground_state": ["The learned potential PET-MAD, first guess at the structure, which DFT may not use (16 atoms): 10 s on 4 vCPUs (Intel Xeon).", "r²SCAN single point, 6 runs (16 atoms): from 11 s (147 k-points, light settings) to 52 s (147 k-points, spin-polarised, light settings) on 4 vCPUs (AMD EPYC), summing to 2.6 min.", "r²SCAN single point, 27 runs (spin-polarised): from 12 s to 90 s (both of those: 16 atoms, 147 k-points, light settings) on 16 vCPUs (AMD EPYC), summing to 17 min.", "r²SCAN relaxation, 2 runs (spin-polarised): 23 s (16 atoms, 147 k-points, 6 steps) and 45 s (32 atoms, 72 k-points, 5 steps) on 16 vCPUs (AMD EPYC).", "r²SCAN single point with band energies (32 atoms, 216 k-points, bands at 63 k-points, spin-polarised): 75 s on 16 vCPUs (AMD EPYC).", "r²SCAN single point with density of states (32 atoms, 75 k-points, 600-point k-mesh for the density of states, spin-polarised): 57 s on 16 vCPUs (AMD EPYC).", "r²SCAN+SOC single point with density of states (32 atoms, 75 k-points, 600-point k-mesh for the density of states): 3.2 min on 16 vCPUs (AMD EPYC).", "Together these used 6.5 vCPU-hours."]}}